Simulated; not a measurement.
{"formula": "Ti2NiC", "space_group": "Cmcm", "property": "optical response and colour of a metal", "method": {"name": "r²SCAN", "program": "dft", "known_error": "In our tests on 21 metals, its reflectance near 633 nm missed the measured one by 4 percentage points in the median, but by 19 to 28 in copper, TiN and AuAl₂, and in an earlier test by 38 in VN."}, "notes": ["The spectrum is that of independent particles, without local fields or spin–orbit coupling. The free electrons' damping isn't calculated, but taken as 0.1 eV. The transitions between bands are smeared by 0.1 eV, and their lifetimes, which would smooth peaks and dips, are left out.", "A reflectance is a flat surface's at normal incidence, and the colour is that of its mirror reflection in daylight. They and ε are means over polarisations. The film is free-standing and has that mean ε, and the sunlight is AM1.5G. The sphere is far smaller than the wavelength, and a value for a range is a mean over photon energy.", "The lowest plasmon is taken as the first energy at which ε₁ rises through zero with an ε₂ under 2, or under 5 if that zero is sharp. The strongest peak of energy loss can lie far higher. Over 8 eV ε₁ often grazes zero, so the plasmon can be many eV wide, and another zero could have counted. Its energy hasn't been tested against measurement."], "structure": {"cell": {"a": 3.1, "b": 19.746, "c": 3.164}, "sites": [["Ti", "4c", 0, 0.0905, 0.25], ["Ti", "4c", 0, 0.3012, 0.25], ["Ni", "4c", 0, 0.4557, 0.25], ["C", "4c", 0, 0.1947, 0.25]], "relaxed_in": "r²SCAN", "starting_structure": "a calculated one from the Alexandria database"}, "values": {"unscreened_plasma_energy_of_free_electrons_eV": 4.19, "least_unscreened_plasma_energy_over_polarisations_eV": 1.73, "polarisation_of_plasmon_and_onset": "along c", "lowest_plasmon_eV": 11.62, "interband_onset_eV": null, "reflectance_percent": {"450 nm": 50, "550 nm": 52, "633 nm": 53, "650 nm": 52}, "permittivity_at_633_nm": {"ε1": 7.1, "ε2": 24}, "interband_ε2": {"0.5 eV": 29, "0.75 eV": 19, "1 eV": 16, "1.25 eV": 17, "1.5 eV": 21, "2 eV": 23, "3 eV": 16, "5 eV": 11}, "colour_CIELAB": {"L*": 77, "a*": 0, "b*": 2, "C*": 2}, "sunlight_absorbed_by_an_opaque_piece_percent": 47, "daylight_through_a_10_nm_film_percent": 21, "width_of_hyperbolic_range_eV": 0.07, "absorption_of_a_small_sphere_in_water_um2_per_um3": {"400 to 700 nm": 12, "700 to 1350 nm": 5.2}, "mean_interband_ε2_from_800_to_2500_nm": 19}, "ground_state": {"method": "r²SCAN", "program": "dft", "energy_above_hull_meV_per_atom": 78, "magnetic_order": "none"}, "notes_on_the_results": {"notes": ["The free electrons' plasma energy is 4.19 eV (4.7 along a, 1.7 along b and 5.2 along c). The plasmon is given for light polarised along c, where the crystal conducts best. That polarisation's ε₁ first rises through zero at 1.11 eV, but with an ε₂ of 16 that is too damped to count as a plasmon. The lowest zero that is sharp, or has little loss, is the plasmon at 11.62 eV.", "Up to 8 eV, the mean ε₂ of the transitions between bands has a local peak of 24 at 1.9 eV. For light polarised along c, the ε₂ of the transitions between bands is already over 1 at 0.3 eV, the lowest energy that is looked at, so no onset is given. A clear window, in which it stays under 1 just above the plasmon, is looked for only where the plasmon lies under 5 eV.", "At 633 nm, depending on the polarisation, it reflects 56% along a, 54% along b and 48% along c, a contrast of 8 points.", "The absorption of a small sphere of it in water has no strong, clear peak between 0.5 and 5 eV, but rises to 50 μm² per μm³ by 5 eV. The sphere's plasmon needs ε₁ near −3.5 and a small ε₂.", "From 0.79 eV to 0.86 eV the crystal is hyperbolic: ε₁ is negative for one polarisation and positive for another, and in both larger in size than ε₂. The loss matters least at 0.82 eV, where ε is −18 + 30i along a, 16 + 14i along b and −22 + 19i along c. Its lower end is set by the positive ε₁, and just beyond it ε is 14 + 14i along b. Its upper end is set by the negative ε₁, and just beyond it ε is −17 + 17i along c."]}, "run_times": {"this_property": ["r²SCAN single point with independent-particle optics (8 atoms, 630 k-points, 315-point k-mesh for the optics, 110 bands, k·p interpolation between the k-points): 60 s on 4 vCPUs (AMD EPYC)."]}}